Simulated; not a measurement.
{"series": "Loss of an alkene from X in SnH3X, in the gas", "what_changes": "the ligand X", "about": "These values are gathered from the members' own records, and the series may have further members that aren't given here. A pair of members is compared in the methods that have both. The methods disagree on it if two put it in opposite orders, each by more than any stated margin, and it's otherwise too close to tell if one is within that margin. Signs are counted likewise. A percentage is null where the mean size is within the margin. Agreement between methods doesn't show that they're right.", "quantities": [{"quantity": "the reaction's enthalpy at 298 K, in kJ/mol", "methods_and_checks": ["Single points, in Gaussian bases, on PBE0-D3(BJ) structures, with shared vibrational and spin–orbit terms. CCSD(T) is in a triple-zeta basis, with MP2's correction to quadruple zeta. A member may never have been made. The check that follows covers only the members that are marked as within it. On 16 measured enthalpies of reductive elimination (of H2, CH4, SiH4 or a halogen, mostly from groups 13 and 14), ωB97M-V is off by a mean of 11 kJ/mol (3.7%), and passes the marks that were set beforehand."], "members": [{"member": "SnH3(NHtBu) (X = NHtBu, tert-butylamido)", "ωB97M-V": 62.5, "PBE0-D3(BJ)": 67.7, "r²SCAN-D4": 60.8, "ωB97M(2)": 65.7, "CCSD(T)": 63.5}, {"member": "SnH3(NEtMe) (X = NEtMe, ethylmethylamido)", "ωB97M-V": 78.3, "PBE0-D3(BJ)": 91.4, "r²SCAN-D4": 83.1, "ωB97M(2)": 80.6, "CCSD(T)": 75.6}, {"member": "SnH3(NEt2) (X = NEt2, diethylamido)", "ωB97M-V": 74.6, "PBE0-D3(BJ)": 87.3, "r²SCAN-D4": 78.3, "ωB97M(2)": 76.2, "CCSD(T)": 71.6}, {"member": "SnH3(NiPr2) (X = NiPr2, diisopropylamido)", "ωB97M-V": 63.2, "PBE0-D3(BJ)": 70.9, "r²SCAN-D4": 61.2, "ωB97M(2)": 64.6, "CCSD(T)": 61.3}, {"member": "SnH3(OEt) (X = OEt, ethoxo)", "ωB97M-V": 54.6, "PBE0-D3(BJ)": 67.3, "r²SCAN-D4": 61.4, "ωB97M(2)": 56.6, "CCSD(T)": 50.9}, {"member": "SnH3(OiPr) (X = OiPr, isopropoxo)", "ωB97M-V": 59.3, "PBE0-D3(BJ)": 67.5, "r²SCAN-D4": 63.3, "ωB97M(2)": 61.6, "CCSD(T)": 57.5}, {"member": "SnH3(OtBu) (X = OtBu, tert-butoxo)", "ωB97M-V": 59.8, "PBE0-D3(BJ)": 63.4, "r²SCAN-D4": 60.8, "ωB97M(2)": 62.0, "CCSD(T)": 59.2}], "agreement": {"margin": 4.0, "all methods": {"on_each_member's_sign": {"agree": 7, "disagree": 0}, "on_each_pair's_order": {"agree": 10, "disagree": 0, "too_close_to_tell": 11}}, "PBE0-D3(BJ) against ωB97M-V": {"on_each_member's_sign": {"agree": 7, "disagree": 0}, "on_each_pair's_order": {"agree": 10, "disagree": 0, "too_close_to_tell": 11}, "mean_difference": 9.03, "mean_absolute_difference_as_percent_of_the_mean_size": 14.0, "mean_absolute_difference_in_changes_between_members_as_percent_of_their_mean_size": 46.1}, "r²SCAN-D4 against ωB97M-V": {"on_each_member's_sign": {"agree": 7, "disagree": 0}, "on_each_pair's_order": {"agree": 10, "disagree": 0, "too_close_to_tell": 11}, "mean_difference": 2.37, "mean_absolute_difference_as_percent_of_the_mean_size": 5.3, "mean_absolute_difference_in_changes_between_members_as_percent_of_their_mean_size": 40.3}, "ωB97M(2) against ωB97M-V": {"on_each_member's_sign": {"agree": 7, "disagree": 0}, "on_each_pair's_order": {"agree": 14, "disagree": 0, "too_close_to_tell": 7}, "mean_difference": 2.14, "mean_absolute_difference_as_percent_of_the_mean_size": 3.3, "mean_absolute_difference_in_changes_between_members_as_percent_of_their_mean_size": 6.8}, "CCSD(T) against ωB97M-V": {"on_each_member's_sign": {"agree": 7, "disagree": 0}, "on_each_pair's_order": {"agree": 14, "disagree": 0, "too_close_to_tell": 7}, "mean_difference": -1.81, "mean_absolute_difference_as_percent_of_the_mean_size": 3.3, "mean_absolute_difference_in_changes_between_members_as_percent_of_their_mean_size": 18.8}}}, {"quantity": "the saddle point's enthalpy over the separate reactants at 298 K, in kJ/mol", "methods_and_checks": ["Single points, in Gaussian bases, on PBE0-D3(BJ) structures, with shared vibrational and spin–orbit terms. CCSD(T) is in a triple-zeta basis, with MP2's correction to quadruple zeta. A member may never have been made. The check that follows covers only the members that are marked as within it. A check on 9 measured activation energies (of β-hydride elimination from alkyls of B, Al and Ga, and of the decay of SiH4, Si2H6 and GeH4) missed its marks, as only 5 gave a saddle in PBE0. With ωB97M-V added for such saddles, 9 of the same cases give one, and ωB97M-V is off by a mean of 10 kJ/mol (6.3%), and most on Si2H6, whose saddle lies under its products. Its changes between like molecules are 83% off, and too few are clear for a verdict."], "members": [{"member": "SnH3(NHtBu) (X = NHtBu, tert-butylamido)", "ωB97M-V": 273.6, "PBE0-D3(BJ)": 258.9, "r²SCAN-D4": 251.5, "ωB97M(2)": 275.6, "CCSD(T)": 272.9}, {"member": "SnH3(NEtMe) (X = NEtMe, ethylmethylamido)", "ωB97M-V": 260.9, "PBE0-D3(BJ)": 250.0, "r²SCAN-D4": 242.6, "ωB97M(2)": 260.7, "CCSD(T)": 257.9}, {"member": "SnH3(NEt2) (X = NEt2, diethylamido)", "ωB97M-V": 260.3, "PBE0-D3(BJ)": 250.6, "r²SCAN-D4": 244.0, "ωB97M(2)": 261.0, "CCSD(T)": 258.6}, {"member": "SnH3(NiPr2) (X = NiPr2, diisopropylamido)", "ωB97M-V": 257.0, "PBE0-D3(BJ)": 246.7, "r²SCAN-D4": 239.2, "ωB97M(2)": 257.2, "CCSD(T)": 254.6}, {"member": "SnH3(OEt) (X = OEt, ethoxo)", "ωB97M-V": 255.5, "PBE0-D3(BJ)": 248.1, "r²SCAN-D4": 237.4, "ωB97M(2)": 257.1, "CCSD(T)": 257.9}, {"member": "SnH3(OiPr) (X = OiPr, isopropoxo)", "ωB97M-V": 251.7, "PBE0-D3(BJ)": 243.4, "r²SCAN-D4": 229.7, "ωB97M(2)": 251.9, "CCSD(T)": 254.4}, {"member": "SnH3(OtBu) (X = OtBu, tert-butoxo)", "ωB97M-V": 244.9, "PBE0-D3(BJ)": 234.6, "r²SCAN-D4": 219.1, "ωB97M(2)": 244.0, "CCSD(T)": 248.5}], "agreement": {"margin": 4.0, "all methods": {"on_each_member's_sign": {"agree": 7, "disagree": 0}, "on_each_pair's_order": {"agree": 12, "disagree": 0, "too_close_to_tell": 9}}, "PBE0-D3(BJ) against ωB97M-V": {"on_each_member's_sign": {"agree": 7, "disagree": 0}, "on_each_pair's_order": {"agree": 13, "disagree": 0, "too_close_to_tell": 8}, "mean_difference": -10.2, "mean_absolute_difference_as_percent_of_the_mean_size": 4.0, "mean_absolute_difference_in_changes_between_members_as_percent_of_their_mean_size": 25.3}, "r²SCAN-D4 against ωB97M-V": {"on_each_member's_sign": {"agree": 7, "disagree": 0}, "on_each_pair's_order": {"agree": 16, "disagree": 0, "too_close_to_tell": 5}, "mean_difference": -20.1, "mean_absolute_difference_as_percent_of_the_mean_size": 7.8, "mean_absolute_difference_in_changes_between_members_as_percent_of_their_mean_size": 37.5}, "ωB97M(2) against ωB97M-V": {"on_each_member's_sign": {"agree": 7, "disagree": 0}, "on_each_pair's_order": {"agree": 14, "disagree": 0, "too_close_to_tell": 7}, "mean_difference": 0.514, "mean_absolute_difference_as_percent_of_the_mean_size": 0.3, "mean_absolute_difference_in_changes_between_members_as_percent_of_their_mean_size": 11.7}, "CCSD(T) against ωB97M-V": {"on_each_member's_sign": {"agree": 7, "disagree": 0}, "on_each_pair's_order": {"agree": 12, "disagree": 0, "too_close_to_tell": 9}, "mean_difference": 0.129, "mean_absolute_difference_as_percent_of_the_mean_size": 0.9, "mean_absolute_difference_in_changes_between_members_as_percent_of_their_mean_size": 31.2}}}]}